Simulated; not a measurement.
{"formula": "Mg2ZnP2", "space_group": "P3m1", "property": "phonon spectrum", "method": {"name": "harmonic phonons by finite displacements in r²SCAN", "program": "The DFT code for the forces and phonopy 4.13 for the interpolation, with our own scripts for the force constants and sums", "known_error": "In our tests of r²SCAN on insulators without moments, the highest optical frequency at Γ, without any longitudinal shift, was typically 1.3% from the measured one (91 crystals) and the entropy at 298 K 1.2% (62), with nine in ten within about 6 and 4%, but one soft polar mode was 30% too low."}, "notes": ["The force constants are from frozen waves at 8 distinct wavevectors, on a superlattice that is at least 13 Å across.", "The LO–TO splitting is from Born charges and ε∞ found by perturbation theory with r²SCAN.", "The optical frequencies at Γ are without the shift of the longitudinal modes.", "The sums over the modes are given whether or not the crystal survives to each temperature, and leave out anharmonicity and thermal expansion.", "An instability between the calculated wavevectors could be missed, as could a weak one to a uniform strain.", "The Debye temperature is that of a Debye spectrum with the same mean frequency, and can lie far from the usual one, which rests on the sound waves.", "The dispersion's lines are in the reciprocal axes of the conventional cell, and run from Γ up to the wave that doubles the primitive cell. A point with * is interpolated, which is least sure for the lowest branches, and can make a real mode imaginary. At ζ = 0 the longitudinal modes have their shift for that direction.", "The remaining notes are on the crystal's structure and ground state.", "The gap in r²SCAN is typically 20 to 30% too narrow, by our tests."], "structure": {"cell": {"a": 4.015, "c": 6.551}, "sites": [["Mg", "1a", 0, 0, 0], ["Mg", "1b", "1/3", "2/3", 0.3596], ["Zn", "1c", "2/3", "1/3", 0.7272], ["P", "1a", 0, 0, 0.6099], ["P", "1c", "2/3", "1/3", 0.1335]], "relaxed_in": "r²SCAN", "starting_structure": "a calculated one from the Materials Project"}, "values": {"has_imaginary_modes": false, "highest_frequency_cm-1": 408, "optical_frequencies_at_gamma_cm-1": [122, 122, 141, 175, 175, 229, 235, 235, 279, 344, 363, 363], "highest_longitudinal_frequency_at_gamma_cm-1": 408, "frequencies_at_zone_boundary_cm-1": {"A": [59, 59, 90, 90, 110, 178, 189, 189, 225, 234, 234, 319, 362, 362, 374], "M": [74, 83, 122, 132, 158, 176, 177, 192, 231, 246, 291, 300, 344, 368, 375], "L": [76, 84, 129, 142, 158, 166, 168, 180, 214, 248, 295, 302, 363, 366, 368]}, "dispersion_cm-1": {"(ζ, 0, 0)": {"ζ = 0": [0, 0, 0, 122, 129, 141, 175, 193, 229, 235, 279, 279, 344, 363, 408], "ζ = 1/8*": [37, 41, 77, 126, 134, 145, 173, 196, 222, 238, 273, 289, 338, 363, 407], "ζ = 1/4": [65, 72, 118, 128, 132, 168, 174, 198, 211, 242, 280, 297, 329, 365, 403], "ζ = 3/8*": [73, 85, 118, 133, 142, 178, 181, 195, 220, 245, 289, 302, 332, 367, 389], "ζ = 1/2": [74, 83, 122, 132, 158, 176, 177, 192, 231, 246, 291, 300, 344, 368, 375]}, "(ζ, ζ, 0)": {"ζ = 0": [0, 0, 0, 122, 129, 141, 175, 193, 229, 235, 279, 279, 344, 363, 408], "ζ = 1/6*": [74, 89, 120, 125, 142, 171, 179, 197, 206, 251, 282, 295, 327, 369, 396], "ζ = 1/4": [82, 102, 129, 142, 152, 183, 188, 191, 204, 268, 288, 295, 329, 368, 383], "ζ = 1/3*": [81, 107, 135, 147, 163, 179, 187, 194, 204, 277, 291, 293, 336, 357, 383], "ζ = 1/2": [74, 83, 122, 132, 158, 176, 177, 192, 231, 246, 291, 300, 344, 368, 375]}, "(0, 0, ζ)": {"ζ = 0": [0, 0, 0, 122, 122, 161, 175, 175, 235, 235, 279, 308, 363, 363, 367], "ζ = 1/8*": [19, 19, 40, 117, 117, 162, 177, 177, 235, 235, 272, 311, 363, 363, 368], "ζ = 1/4*": [36, 36, 75, 108, 108, 165, 183, 183, 235, 235, 255, 315, 363, 363, 371], "ζ = 3/8*": [51, 51, 96, 96, 101, 172, 187, 187, 234, 234, 235, 318, 362, 362, 373], "ζ = 1/2": [59, 59, 90, 90, 110, 178, 189, 189, 225, 234, 234, 319, 362, 362, 374]}}, "density_of_states": {"bin_width_cm-1": 25, "percent_of_modes": [0, 1, 4, 9, 7, 11, 8, 14, 6, 4, 5, 10, 2, 6, 8, 6, 0]}, "mean_frequency_cm-1": 216, "mean_frequency_by_element_cm-1": {"Mg": 222, "Zn": 129, "P": 253}, "debye_temperature_of_the_mean_frequency_K": 414, "widest_gap_cm-1": 7, "branch_groups": [{"branches": 12, "range_cm-1": [0, 319], "kinetic_energy_percent": {"P": 39, "Mg": 36, "Zn": 25}}, {"branches": 3, "range_cm-1": [326, 408], "kinetic_energy_percent": {"Mg": 54, "P": 44}}], "zero_point_energy_meV_per_atom": 40.1, "vibrational_free_energy_meV_per_atom": {"50 K": 40, "100 K": 37, "200 K": 23, "298 K": -2, "600 K": -118, "1000 K": -332}, "vibrational_entropy_J_per_K_mol_atoms": {"50 K": 2.1, "100 K": 8.1, "200 K": 19.6, "298 K": 28.2, "600 K": 44.7, "1000 K": 57.2}, "isochoric_heat_capacity_J_per_K_mol_atoms": {"50 K": 4.9, "100 K": 12.7, "200 K": 20.1, "298 K": 22.5, "600 K": 24.3, "1000 K": 24.7}, "isochoric_specific_heat_at_298_K_J_per_g_K": 0.639, "mean_on_site_force_constant_N_per_m": {"Mg": 84, "Zn": 79, "P": 131}, "rms_displacement_along_one_axis_at_298_K_Å": {"Mg": 0.109, "Zn": 0.107, "P": 0.089}, "rms_displacement_along_one_axis_at_0_K_Å": {"Mg": 0.062, "Zn": 0.049, "P": 0.051}, "rms_displacement_by_axis_at_298_K_Å": {"Mg": {"c": 0.105, "perpendicular to c": 0.112}, "Zn": {"c": 0.126, "perpendicular to c": 0.097}, "P": {"c": 0.092, "perpendicular to c": 0.088}}}, "ground_state": {"method": "r²SCAN", "program": "dft", "energy_above_hull_meV_per_atom": 15, "magnetic_order": "none"}, "notes_on_the_results": {"notes": ["The zone's boundary is listed only where a wave doubles the cell. The softest mode there has 39% of its kinetic energy on P, 36% on Zn and 25% on Mg, and moves the atoms mostly perpendicular to c."]}, "run_times": {"this_property": ["r²SCAN single point, 36 runs: from 10 s (5 atoms, 288 k-points) to 41 s (10 atoms, 144 k-points) on 4 vCPUs (AMD EPYC), summing to 15 min.", "r²SCAN single point, 36 runs (20 atoms, 72 k-points): 8 to 29 s each on 16 vCPUs, summing to 11 min.", "r²SCAN DFPT permittivity and Born charges with their ground state (5 atoms, 196 k-points, 600-point k-mesh for the density and further k-points of its own for the field's response): 67 s on 4 vCPUs (AMD EPYC).", "phonopy, phonon spectrum and thermal properties from given force constants (5 atoms): 2 s on 4 vCPUs (AMD EPYC).", "phonopy, phonon density of states from given force constants (5 atoms): 2 s on 4 vCPUs (AMD EPYC).", "phonopy, phonon dispersion from given force constants (5 atoms): 2 s on 4 vCPUs (AMD EPYC).", "Together these used 4.1 vCPU-hours."]}}